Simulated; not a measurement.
{"formula": "OsAl", "space_group": "Pm-3m", "property": "relaxed structure and formation energy", "method": {"name": "r²SCAN", "program": "our DFT code", "known_error": "On alloys and other crystals with few anions or none in our tests, it missed measured formation enthalpies by 0.05 eV per atom and volumes by 1.5% on average. Its competing phases and elements may have used one too. Put on one zero, their energies agreed within 0.13 meV per atom in nine of ten, but about one magnetic run in fifty ended in another state."}, "notes": ["A learned potential took the relaxation's first steps, and DFT finished it. No distortion of lower symmetry was looked for, except any that an order of spins or orbitals brings, so the crystal may be unstable against one.", "The values with spin–orbit coupling rest on a further run, with no atom moved. All the others leave it out. In our tests on six compounds, our DFT code and VASP differed by 0.01 eV per atom on average in the coupling's effect on the formation energy.", "The hull is built from a list of measured and predicted phases of these elements, in the same method. Most of those were relaxed by a learned potential and then loosely by DFT, which in a few left the potential's cell as it was.", "In our tests the cohesive energies of 22 transition metals missed by 0.4 eV per atom on average, and a compound carries its elements' errors in proportion.", "The states at the Fermi level are averaged over about 0.1 eV.", "The formation energy is relative to hcp Os and fcc Al.", "Our list of phases has no other structure of this formula, so none was compared."], "values": {"formation_energy_eV_per_atom": -0.444, "energy_above_hull_meV_per_atom": 30, "cohesive_energy_eV_per_atom": 6.3, "band_gap_eV": 0.0, "states_at_fermi_level_per_eV_per_atom": 0.62, "unenhanced_sommerfeld_coefficient_mJ_per_K2_per_mol_of_atoms": 1.46, "density_g_per_cm3": 13.4, "volume_Å3_per_atom": 13.46, "magnetic_order": "none", "formation_energy_with_spin_orbit_eV_per_atom": -0.433, "band_gap_with_spin_orbit_eV": 0.0, "states_at_fermi_level_with_spin_orbit_per_eV_per_atom": 0.6, "dimensions_of_bonding": 3, "is_polar": false, "nearest_neighbours_Å": {"Os–Al": 2.6}, "neighbours": {"Os": "8 Al at 2.60 Å and 6 Os at 3.00 Å", "Al": "8 Os at 2.60 Å and 6 Al at 3.00 Å"}, "lowest_mixture_of_other_formulas": [{"formula": "OsAl2", "space_group": "I4/mmm", "share_of_atoms": 0.75, "formation_energy_eV_per_atom": -0.632, "structure_is_from": "the Materials Project"}, {"formula": "Os", "share_of_atoms": 0.25}], "energy_above_that_mixture_meV_per_atom": 30}, "measured": ["Measured: band gap 0 eV (a metal, no gap).", "Measured: density 13.288 g/cm³ (X-ray).", "Measured: formation enthalpy -77 kJ/mol (powder, direct synthesis calorimetry)."], "structure": {"cell": {"a": 2.997}, "sites": [["Os", "1a", 0, 0, 0], ["Al", "1b", 0.5, 0.5, 0.5]], "relaxed_in": "r²SCAN", "before_relaxation": {"source": "a calculated one from the Materials Project", "space_group": "Pm-3m", "cell": {"a": 2.998}, "sites": [["Os", "1a", 0, 0, 0], ["Al", "1b", 0.5, 0.5, 0.5]]}}, "notes_on_the_results": {"notes": ["The relaxed crystal is itself among the listed phases, one from the Materials Project, and the Materials Project or the COD lists a sample in its space group.", "No lower state came from starting with parallel spins."]}, "run_times": {"relaxation_and_ground_state": ["Our DFT code, r²SCAN single point, 4 runs (2 atoms): from 3 s (500 k-points, spin-polarised) to 4 s (2,048 k-points, light settings) on 4 vCPUs, summing to 13 s.", "Our DFT code, r²SCAN relaxation, 2 runs (2 atoms, 4 steps): 9 s (3,456 k-points) and 12 s (8,788 k-points) on 4 vCPUs (Intel Xeon).", "Our DFT code, r²SCAN single point with band energies (2 atoms, 1,458 k-points, bands at 288 k-points): 4 s on 4 vCPUs (AMD EPYC 9R45).", "Our DFT code, r²SCAN single point with density of states (2 atoms, 5,324 k-points): 7 s on 4 vCPUs (Intel Xeon Platinum 8259CL).", "Our DFT code, r²SCAN+SOC single point with density of states (2 atoms, 5,324 k-points): 13 s on 4 vCPUs (Intel Xeon Platinum 8488C).", "Together these used 3.9 vCPU-minutes."]}}